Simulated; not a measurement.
{"formula": "Hf2CuSi4", "space_group": "Cmcm", "property": "Seebeck coefficient against doping and temperature", "of": {"carriers": "holes"}, "method": {"name": "Boltzmann equation at a constant relaxation time, on HSE06's bands with spin–orbit coupling, as our own script fitted them to its levels and r²SCAN's", "program": "The DFT code and BoltzTraP2 26.3.1", "known_error": "In our tests on five undoped semimetals at 300 K, it had the wrong sign in two, and missed the measured coefficients by 8 to 79 μV/K, while it gave another, Fe₂VAl, a false gap of about 1 eV. In later tests with the DFT code on ScAs and WSi₂, whose bands overlap by over 1 eV, it had the right signs, and missed their small coefficients by up to 7 μV/K. Our only test on a doped crystal whose bands overlap by over 0.1 eV in r²SCAN was Cu₃SbSe₄, which is really a semiconductor, and there it missed measured coefficients by up to 370 μV/K."}, "notes": ["Each mass is that of one parabolic band with as many holes and the same conductivity or Seebeck coefficient. Those are of the holes alone, and count the undoped crystal's own among them.", "The values without an axis are for grains of all orientations side by side.", "While one sign of carrier conducts, the coefficient depends on how the relaxation time changes with energy, and not on its length. The second set of values has scattering in proportion to the density of states, which in doped crystals missed measurements by more, nearly always falling short, and sometimes had the wrong sign. Among undoped semimetals it had the measured sign in CoSi, NbP, NbAs, TaAs and ScAs, but on r²SCAN's bands not in Fe₂VAl.", "Doping only moves the Fermi level in the static crystal's bands, which is crude at 10²¹ per cm³. Phonon drag and polarons are left out, and whether the crystal can be so doped or so heated isn't calculated."], "caution": "Some of these results are doubtful; see the notes after them.", "structure": {"cell": {"a": 3.662, "b": 32.474, "c": 3.654}, "sites": [["Hf", "4c", 0, 0.0468, 0.25], ["Hf", "4c", 0, 0.3236, 0.25], ["Cu", "4c", 0, 0.75, 0.25], ["Si", "4c", 0, 0.203, 0.25], ["Si", "4c", 0, 0.4759, 0.25], ["Si", "4c", 0, 0.6122, 0.25], ["Si", "4c", 0, 0.8876, 0.25]], "relaxed_in": "r²SCAN", "starting_structure": "a calculated one from the Materials Project"}, "values": {"seebeck_coefficient_microvolt_per_K": null}, "ground_state": {"method": "r²SCAN", "program": "dft", "energy_above_hull_meV_per_atom": 3, "magnetic_order": "none"}, "notes_on_the_results": {"notes": ["The interpolation misses further points by about 16 meV, which is more than our check allows. So the figures are only a guide, and aren't counted as this crystal's values.", "The bands are r²SCAN's, corrected by a fit to HSE06's own levels at 51 k-points. Near the edges the fit misses a point that is left out of it by about 12 meV, on average.", "The bands have an overlap of 3.70 eV, against an overlap of 2.80 eV in r²SCAN with spin–orbit coupling. A narrow gap or an overlap can change much with the method, and these results with it.", "Within 0.3 eV of their top, the valence bands have maxima at a point near k = (0.05, 0.99, 0.04) (4 valleys). Here k is in the reciprocal axes of the conventional cell. Near the valence band's top the fit misses one of HSE06's own levels by 30 meV, so a valley there may be only the fit's, and the holes' masses and coefficients may be well off. Valleys with a barrier of under 15 meV between them count as one.", "BoltzTraP2 interpolated the bands from 761 k-points that symmetry leaves distinct, and misses further points in and around the overlap by about 16 meV.", "If the real crystal has a gap, even HSE06 may leave it too narrow or closed, since the structure was relaxed without one, which can move the bonds that set it.", "The undoped crystal's own electrons and holes change the coefficient by 10 μV/K or more up to 10²¹ per cm³ at 300 K, up to 10²¹ at 600 K and up to 10²¹ at 900 K, and the second set's often at heavier doping and lower temperature too. Those values hang on the overlap, and on giving electrons and holes the same relaxation time.", "The undoped values hang on the overlap, and the coefficient above all on the assumption that electrons and holes have the same relaxation time. At 300, 600 and 900 K the two sets disagree even in its sign, so the bands alone don't settle it.", "The highest power factor is sought among the dopings of 10¹⁷ to 10²¹ per cm³ that give the coefficient the carriers' own sign, and leave the Fermi level within 0.5 eV of the overlap. At 300, 600 and 900 K it is still rising at one of those limits. At 300, 600 and 900 K its coefficient is under 100 μV/K in size, so the carriers' own conduction of heat would leave a poor thermoelectric."]}, "run_times": {"this_property": ["r²SCAN+SOC single point with band energies, 15 runs (14 atoms, 252 k-points): from 31 s (bands at 9 k-points) to 79 s (bands at 81 k-points) on 16 vCPUs (AMD EPYC), summing to 13 min.", "Gaussian-process model of a hybrid's correction to the bands, 4 runs: 2 s each on 4 vCPUs (AMD EPYC), summing to 8 s.", "HSE06+SOC single point with band energies, 6 runs (14 atoms, 25 k-points, light settings): from 51 s (bands at 9 k-points) to 59 s (bands at 6 k-points) on 32 vCPUs (AMD EPYC), summing to 5.5 min.", "BoltzTraP2, band interpolation and Boltzmann transport (14 atoms, 30 bands, 761 irreducible k-points): 46 s on 4 vCPUs (AMD EPYC).", "BoltzTraP2, band interpolation and search for valleys (14 atoms, 30 bands, 761 irreducible k-points): 26 s on 4 vCPUs (AMD EPYC).", "Together these used 6.5 vCPU-hours."]}}